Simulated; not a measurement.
{"formula": "Tl2HgPaI6", "space_group": "R3", "property": "refractive index and optical absorption", "method": {"name": "r²SCAN+rVV10 by independent particles, moved to HSE06's gap, without excitons, local fields, phonons or spin–orbit coupling", "program": "dft", "known_error": "We have no test on magnets, and in our tests on 54 other crystals with direct gaps over 1.2 eV, it missed the refractive index measured below the gap by 3% on average."}, "notes": ["Spin–orbit coupling, which is left out, splits a partly filled f shell, and may change the gap and this spectrum markedly.", "The onsets share the error of HSE06's gap. We have no test on such magnets, and in our tests on four magnetic dioxides of actinides HSE06 missed the measured gap by 0.3 eV on average.", "Coordinates of k are in the reciprocal axes of the conventional cell.", "The remaining notes are on the crystal's structure and ground state.", "Few compounds of Pa have been made, so a missing competing phase is likelier than usual.", "A partly filled 5f shell has several states in r²SCAN, and a calculation can end in one that is up to 0.1 eV per atom above the lowest, with another gap and another ranking of the magnetic orders.", "r²SCAN puts the filled 5f levels of protactinium too high and the empty ones too low, so the real gap may be much wider than r²SCAN's, as it was by 1.5 to 2 eV in our tests of three dioxides.", "With spin–orbit coupling a gap in r²SCAN+rVV10 is usually too narrow, so it needn't be nearer the real one than the gap without.", "r²SCAN+rVV10 can choose the wrong magnetic order, or give one to a crystal that really has none."], "caution": "Some of these results are doubtful; see the notes after them.", "structure": {"cell": {"a": 8.192, "c": 24.413}, "sites": [["Tl", "3a", 0, 0, 0], ["Tl", "3a", 0, 0, 0.4734], ["Hg", "3a", 0, 0, 0.1415], ["Pa", "3a", 0, 0, 0.6429], ["I", "9b", 0.0093, 0.6263, 0.2385], ["I", "9b", 0.0655, 0.3449, 0.3823]], "relaxed_in": "r²SCAN+rVV10", "starting_structure": "a calculated one from the Alexandria database"}, "values": {"refractive_index_at_long_wavelengths": 1.99, "electronic_permittivity": 3.96, "refractive_index_at_589_nm": 2.05, "refractive_index_at_589_nm_by_polarisation": {"across c": 2.03, "along c": 2.09}, "birefringence_at_long_wavelengths": 0.053, "birefringence_at_589_nm": 0.062, "abbe_number": 22, "onset_of_direct_absorption_at_1_per_μm_eV": 4.12, "onset_above_band_gap_eV": 1.04, "onset_of_direct_absorption_at_10_per_μm_eV": 4.84, "direct_absorption_at_589_nm_per_μm": 0, "efficiency_of_an_ideal_solar_cell_0.5_μm_thick_by_direct_absorption_percent": 0.4}, "ground_state": {"method": "r²SCAN+rVV10", "program": "dft", "energy_above_hull_meV_per_atom": 97, "magnetic_order": "ferromagnetic", "kind_of_order_is_decided_in_this_method": false}, "notes_on_the_results": {"notes": ["Every transition is moved up by 2.02 eV, which makes the least direct gap 3.15 eV, as in HSE06. The band gap in HSE06 is 3.08 eV, and without a phonon or the flip of a spin nothing is absorbed between the two.", "The transition across r²SCAN+rVV10's least direct gap, at a point near k = (0.06, 0.49, 0.63), is forbidden or nearly so: its Kane energy 2|p|²/m is under 0.01 eV. The first transition at that point whose mean Kane energy is 1 eV or more lies 2.93 eV higher.", "Direct absorption that is under 1 per μm, but can still matter in a thick piece, begins at the least direct gap of 3.15 eV.", "Some polarisation reaches 1 per μm at 3.15 eV, but from 3.26 to 4.08 eV none does, and only at 4.19 eV do they all. By axis, it is first reached at 4.19 eV across c and 3.15 eV along c. In between, the strongest absorption falls back to 0.00 per μm, at 3.44 eV.", "Up to 10 eV, the mean ε₂, smoothed by 0.1 eV, has peaks of 0.57 at 4.4 eV and 7.8 at 6.8 eV.", "Sunlight (AM1.5G) offers 1.5 mA/cm² above the band gap of 3.08 eV, of which a film 500 nm thick on a mirror, with no reflection at its front, absorbs 0.2 by direct transitions. With only the radiative loss of a perfect absorber with that gap, a film's efficiency would be 0.4%. That is as uncertain as the absorption near the edge.", "The shift exceeds the gap that it corrects, so the strength of the absorption near the edge is uncertain. Where that absorption is strong, the index is uncertain too, even at long wavelengths. In a magnet one shift for all transitions is crude, and those within an ion's own shell, which colour many such crystals, are missing. With Tl and Pa, spin–orbit coupling could lower the edge by anything from almost nothing to about 1.2 eV, and no value from this spectrum is corrected for that. If p, d or f levels of Tl, Hg, Pa and I form a band edge, spin–orbit coupling mixes them, which can brighten a weak or forbidden transition, though not one that parity forbids, and can shrink the spread between polarisations. r²SCAN+rVV10 misplaces the f levels of Pa, so the transitions from or to them are unreliable.", "A weaker band lies below the main absorption, and the onset at 1 per μm may be either's.", "The remaining notes are on the crystal's structure and ground state.", "The crystal's relaxation moved far from the starting structure.", "The ground state's moments on protactinium are the spins alone, without the orbital moments that spin–orbit coupling brings. The real moments on protactinium, and their order, may be quite different, or they may vanish.", "The magnetic order is undecided, since the lowest states are too close to rank with confidence. The spins lie 8.2 Å or more apart and hardly couple, so they would be paramagnetic at all but the lowest temperatures."]}, "run_times": {"this_property": ["HSE06 single point with band energies, 2 runs (10 atoms, 16 k-points, bands at 3 k-points, spin-polarised): 3.7 to 5.3 min each on 16 vCPUs (Intel Xeon).", "PBEsol+U single point, 2 runs (10 atoms, 9 k-points, spin-polarised): 22 to 60 s each on 4 vCPUs (Intel Xeon).", "PBEsol+U search for the lowest filling of the orbitals (10 atoms, 9 k-points, spin-polarised, light settings): 92 s on 4 vCPUs (Intel Xeon).", "r²SCAN+rVV10 single point with independent-particle optics, 2 runs (10 atoms, 128 k-points, spin-polarised): 2.0 min (1 k-point for the optics, 32 empty bands) and 10 min (90 empty bands, k·p interpolation between the k-points) on 16 vCPUs (Intel Xeon).", "Together these used 5.9 vCPU-hours."]}}